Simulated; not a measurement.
{"formula": "ScVSi", "space_group": "P4/nmm", "property": "relaxed structure and formation energy", "method": {"name": "r²SCAN", "program": "dft", "known_error": "On magnetic metals in our tests, it missed measured formation enthalpies by 0.08 eV per atom and volumes by 2% on average. Its competing phases and elements may have used one too. Put on one zero, their energies agreed within 0.13 meV per atom in nine of ten, but about one magnetic run in fifty ended in another state."}, "notes": ["A learned potential took the relaxation's first steps, and DFT finished it. No distortion of lower symmetry was looked for, except any that an order of spins or orbitals brings, so the crystal may be unstable against one.", "The hull is built from a list of measured and predicted phases of these elements, in the same method. Most of those were relaxed by a learned potential and then loosely by DFT, which in a few left the potential's cell as it was.", "In our tests the cohesive energies of 22 transition metals missed by 0.4 eV per atom on average, and a compound carries its elements' errors in proportion.", "The states at the Fermi level are averaged over about 0.1 eV.", "The formation energy is relative to hcp Sc (ferromagnetic in r²SCAN, unlike the real metal; the moments lower that metal by about 40 meV per Sc atom), bcc V and diamond Si."], "caution": "Some of these results are doubtful; see the notes after them.", "values": {"formation_energy_eV_per_atom": -0.686, "energy_above_hull_meV_per_atom": 2, "cohesive_energy_eV_per_atom": 5.14, "band_gap_eV": 0.0, "states_at_fermi_level_per_eV_per_atom": 0.5, "unenhanced_sommerfeld_coefficient_mJ_per_K2_per_mol_of_atoms": 1.18, "density_g_per_cm3": 4.14, "volume_Å3_per_atom": 16.57, "magnetic_order": "ferromagnetic", "kind_of_order_is_decided_in_this_method": false, "net_moment_μB_per_formula_unit": 0.59, "dimensions_of_bonding": 3, "is_polar": false, "nearest_neighbours_Å": {"V–Si": 2.54, "Sc–Si": 2.75}, "neighbours": {"Sc": "5 Si (4 at 2.75 and 1 at 2.93 Å), 4 V at 3.13 Å and 4 Sc at 3.39 Å", "V": "4 Si at 2.54 Å, 4 V at 2.63 Å and 4 Sc at 3.13 Å [distorted cuboctahedron]", "Si": "4 V at 2.54 Å and 5 Sc (4 at 2.75 and 1 at 2.93 Å)"}, "shortest_distances_of_other_pairs_Å": {"Si–Si": 3.72}, "lowest_mixture_of_other_formulas": [{"formula": "Sc5Si3", "space_group": "P6_3/mcm", "share_of_atoms": 0.494, "formation_energy_eV_per_atom": -0.81, "structure_is_from": "the Materials Project"}, {"formula": "V3Si", "space_group": "Pm-3n", "share_of_atoms": 0.395, "formation_energy_eV_per_atom": -0.509, "structure_is_from": "the Materials Project"}, {"formula": "Sc2V3Si4", "space_group": "P4_12_12", "share_of_atoms": 0.111, "formation_energy_eV_per_atom": -0.78, "structure_is_from": "the Materials Project"}], "energy_above_that_mixture_meV_per_atom": 2}, "structure": {"origin_choice": 2, "cell": {"a": 3.722, "c": 7.175}, "sites": [["Sc", "2c", 0.25, 0.25, 0.3506], ["V", "2a", 0.75, 0.25, 0], ["Si", "2c", 0.25, 0.25, 0.7588]], "relaxed_in": "r²SCAN", "before_relaxation": {"source": "a calculated one from the Alexandria database", "space_group": "P4/nmm", "origin_choice": 2, "cell": {"a": 3.734, "c": 7.161}, "sites": [["Sc", "2c", 0.25, 0.25, 0.3508], ["V", "2a", 0.75, 0.25, 0], ["Si", "2c", 0.25, 0.25, 0.7562]]}}, "notes_on_the_results": {"notes": ["Another structure of this formula, one built by analogy with a form of ScMnSi, in space group P-62m, lies 107 meV per atom above the crystal.", "The relaxed crystal is itself among the listed phases, one from Alexandria.", "The magnetic order is undecided, since the lowest states are too close to rank with confidence. DFT often gives a metal weak moments that the real one lacks, so this one's may not be real."]}, "run_times": {"relaxation_and_ground_state": ["The learned potential PET-OMat, first guess at the structure, which DFT may not use (6 atoms): 9 s on 4 vCPUs (AMD EPYC).", "r²SCAN single point, 8 runs: from 5 s (6 atoms, 100 k-points, spin-polarised) to 26 s (12 atoms, 256 k-points, spin-polarised, light settings) on 4 vCPUs, summing to 1.9 min.", "r²SCAN single point, 5 runs (12 atoms, spin-polarised): from 10 s (484 k-points) to 27 s (256 k-points, light settings) on 16 vCPUs (AMD EPYC), summing to 82 s.", "r²SCAN single point (6 atoms, 968 k-points, spin-polarised): 3 s on one H100 GPU.", "r²SCAN relaxation (6 atoms, 384 k-points, spin-polarised, 5 steps): 19 s on 4 vCPUs (Intel Xeon Platinum 8488C).", "r²SCAN single point with band energies (6 atoms, 968 k-points, bands at 205 k-points, spin-polarised): 17 s on 4 vCPUs (AMD EPYC 9R45).", "Together these used 33 vCPU-minutes and 3 s of an H100."]}}